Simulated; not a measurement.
{"formula": "Sr2YTaO6", "space_group": "P2_1/c", "property": "orbital make-up of the electronic states", "method": {"name": "r²SCAN, with Löwdin's projections of the states", "program": "our DFT code", "known_error": "In our tests on 61 crystals, our DFT code and VASP agreed within 0.05 eV on a centre and 1 point on a share nine times in ten, but another choice of orbitals often changes a share by 10 to 60% of itself, and typically moves a centre by 0.1 eV, or by 0.3 for an early metal's d and 0.7 for a metal's p."}, "notes": ["Our DFT code projects the states on free atoms' orbitals, made orthogonal by Löwdin's method, and our own script averages over energy, so counts and shares are approximate.", "A shell's centre is the mean energy of the middle 80% of its filled states, over all its element's atoms, and its marks are the means around their 10% and 90% points. Its count includes its share of the bonds, so a formally empty shell has one too.", "What a shell has below the lowest energy that is counted, as in the 2s bands of N, O and F, is left out, so its count can be short.", "Energies are from the valence-band top, and states are counted down to −12 eV. A shell may have gaps between its marks, so its centre is a mean and needn't be a level. Weight in a distant band can pull a mark far out, and the centre too.", "The shares of the highest filled and the lowest empty state are means over any states that are degenerate with them. Those within 0.3 eV can differ, since a flatter band nearby can outweigh that state.", "The rest of the states lies in shells that aren't named, such as most elements' outer s, or in no orbital, as between the atoms. Most metals' empty p shells aren't projected on, so their neighbours' counts and shares take in part of that weight.", "The empty d shell of Sr is projected on for the shares, and not for the counts.", "The d shells of Sr and Y are wide enough to take in part of the neighbours' states, so their weight in the filled states can be too high.", "These states are calculated without spin–orbit coupling, which would split Ta 5d.", "The remaining notes are on the crystal's structure and ground state.", "In a wide-gap oxide of Ti, V, Nb, Ta, Mo or W, the gap in r²SCAN is typically 0 to 15% below the measured edge of absorption, by our tests."], "structure": {"cell": {"a": 5.808, "b": 5.884, "c": 10.07, "beta": 125.02}, "sites": [["Sr", "4e", 0.258, 0.0363, 0.7496], ["Y", "2a", 0, 0, 0], ["Ta", "2d", 0.5, 0, 0.5], ["O", "4e", 0.1848, 0.0238, 0.2655], ["O", "4e", 0.2676, 0.6973, 0.041], ["O", "4e", 0.3502, 0.226, 0.0447]], "relaxed_in": "r²SCAN", "starting_structure": "a measured one from the Crystallography Open Database"}, "values": {"filled_shells": {"Y 4d": {"electrons_per_atom": 1.2, "centre_eV": -2.15, "lower_mark_eV": -3.6, "upper_mark_eV": -0.7}, "Ta 5d": {"electrons_per_atom": 2.3, "centre_eV": -3.06, "lower_mark_eV": -3.6, "upper_mark_eV": -2.4}, "O 2p": {"electrons_per_atom": 5.1, "centre_eV": -1.53, "lower_mark_eV": -3.3, "upper_mark_eV": -0.2}}, "shares_within_0.3_eV_of_the_valence_band_top_percent": {"O 2p": 95, "Sr 4d": 2, "Y 4d": 1, "the rest": 2}, "shares_within_0.3_eV_of_the_conduction_band_bottom_percent": {"Ta 5d": 58, "Y 4d": 26, "O 2p": 7, "Sr 4d": 7, "the rest": 2}, "shares_of_the_highest_filled_state_percent": {"O 2p": 96, "Sr 4d": 1, "the rest": 3}, "shares_of_the_lowest_empty_state_percent": {"Ta 5d": 56, "Y 4d": 29, "Sr 4d": 7, "O 2p": 6, "the rest": 2}}, "ground_state": {"method": "r²SCAN", "program": "our DFT code", "energy_above_hull_meV_per_atom": 0, "magnetic_order": "none"}, "run_times": {"this_property": ["Our DFT code, r²SCAN single point with density of states, 2 runs (20 atoms, 75 k-points, 700-point k-mesh for the density of states): 24 to 58 s each on 16 vCPUs.", "Of these, the runs added for the analysis of the shells used 6.4 vCPU-minutes.", "Of these, the runs added for the analysis of the band edges used 15 vCPU-minutes."]}}